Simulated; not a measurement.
{"formula": "CsSnPS4", "space_group": "Pnma", "property": "Mössbauer parameters", "of": {"nucleus": "119Sn"}, "method": {"name": "r²SCAN+rVV10", "program": "dft", "known_error": "In our tests its isomer shifts missed 27 measured ones by 0.12 mm/s on average, and its splittings were typically a quarter off, and too large for tin(II)."}, "notes": ["The parameters are for atoms at rest. Velocities are for the γ ray of 23.87 keV. The splitting has the sign of eQVzz, for the excited level's tabulated quadrupole moment Q of −132 mb (Stone, IAEA, INDC(NDS)-0833, 2021).", "The isomer shift is against CaSnO₃ or SnO₂, from the density at the nucleus by a straight line that is fitted to the measured shifts of 27 sites. How well it ranks similar crystals hasn't been tested.", "Spin–orbit coupling is left out, which can move the gradients at and beside Sn. In our tests it moved some heavy elements' by next to nothing, and Bi's in Bi₂Se₃ by over half.", "The remaining notes are on the crystal's structure and ground state.", "The gap in r²SCAN+rVV10 is typically 20 to 30% too narrow, by our tests."], "caution": "The crystal's structure or ground state is in some doubt; see the notes after the results.", "values": {"sites": {"Sn": {"isomer_shift_mm_per_s": 3.84, "quadrupole_splitting_mm_per_s": -0.87, "Vzz_1e21_V_per_m2": 10.1, "asymmetry": 0.51, "Vzz_axis": "along b"}}}, "structure": {"cell": {"a": 18.311, "b": 6.667, "c": 6.194}, "sites": [["Cs", "4c", 0.204, 0.25, 0.1156], ["Sn", "4c", 0.5009, 0.25, 0.7867], ["P", "4c", 0.4043, 0.25, 0.3093], ["S", "4c", 0.0169, 0.25, 0.1445], ["S", "4c", 0.3522, 0.25, 0.5955], ["S", "8d", 0.1217, 0.4992, 0.6351]], "relaxed_in": "r²SCAN+rVV10", "starting_structure": "a calculated one from the Materials Project"}, "ground_state": {"method": "r²SCAN+rVV10", "program": "dft", "energy_above_hull_meV_per_atom": 16, "magnetic_order": "none"}, "notes_on_the_results": {"notes": ["By Löwdin's projections, Sn's valence shell holds 1.91 s and 1.55 p electrons, of which the p orbital along the axis of Vzz holds 0.45 electrons, and the two across it 0.55 each on average. These counts move charge from anions to cations, so they compare only between sites with like neighbours, and to about 0.03 electron. In our tests an imbalance of under 0.2 electron followed the gradient poorly. In a few test crystals an s electron was worth about +3.6 mm/s of shift, and a p electron −0.4.", "The remaining notes are on the crystal's structure and ground state.", "The crystal's relaxation moved far from the starting structure."]}, "run_times": {"this_property": ["r²SCAN+rVV10 single point with electric field gradients (28 atoms, 60 k-points): 16 s on 16 vCPUs (AMD EPYC).", "r²SCAN+rVV10 single point (28 atoms, 60 k-points): 28 s on 16 vCPUs (AMD EPYC).", "Together these used 12 vCPU-minutes."]}}